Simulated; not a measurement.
{"formula": "Ag2Al2Te3Se", "space_group": "C2", "property": "spontaneous polarisation and its reversal", "method": {"name": "r²SCAN+rVV10, with a search for a non-polar structure from which the Berry phase could be followed, at 0 K", "program": "The DFT code, with our own scripts for that search", "known_error": "The error of these figures isn't known, since our tests against measurement counted no such run."}, "notes": ["Of six far references that were found, DFT was given only the one that a learned potential, PET-OMat, chose after relaxing each itself. No value here is the potential's.", "The search can miss a real ferroelectric, as in our tests it did NaNO₂, which reverses by turning its groups.", "The values leave out spin–orbit coupling.", "The remaining notes are on the crystal's structure and ground state.", "r²SCAN+rVV10 puts Cu's and Ag's filled d levels too high, so such a compound's gap is typically 0.6 to 1.1 eV too narrow, and can close.", "With spin–orbit coupling a gap in r²SCAN+rVV10 is usually too narrow, so it needn't be nearer the real one than the gap without."], "caution": "Some of these results are doubtful; see the notes after them.", "structure": {"cell": {"a": 13.175, "b": 6.289, "c": 6.218, "beta": 117.11}, "sites": [["Ag", "4c", 0.1188, 0, 0.8582], ["Al", "4c", 0.1205, 0.4774, 0.3822], ["Te", "2a", 0, 0.7102, 0], ["Te", "4c", 0.25, 0.7346, 0.7307], ["Se", "2b", 0, 0.27, 0.5]], "relaxed_in": "r²SCAN+rVV10", "starting_structure": "a calculated one from the Open Quantum Materials Database"}, "values": {"spontaneous_polarisation_μC_per_cm2": null, "switching_barrier_upper_bound_meV_per_atom": null, "polar_well_depth_upper_bound_meV_per_atom": null, "ideal_switching_field_upper_bound_MV_per_cm": null}, "ground_state": {"method": "r²SCAN+rVV10", "program": "dft", "energy_above_hull_meV_per_atom": 15, "magnetic_order": "none"}, "notes_on_the_results": {"notes": ["This run failed a check, so its figures are only in these notes, as calculated, and aren't given as values. The non-polar structure that was found is so distant that, without a firm path to it, it says little of the polar well.", "No polarisation or barrier is given. The reference is a non-polar structure halfway to the reversed crystal, but it has no gap, or one under 0.15 eV, in r²SCAN+rVV10 (whose gaps are usually too narrow). Each atom is taken straight to a nearby place of its kind in the reversed copy, so routes on which a group turns far, and most on which layers slide, aren't tried.", "Relaxed with its symmetry held, the reference has space group Immm, and came out 553 meV per atom above the crystal.", "With its own axes and origin, it has a = 4.968 Å, b = 5.461 Å and c = 14.412 Å, with Ag at 4i (0, 0, 0.1136), Al at 4i (0, 0, 0.4048), Te at 2b (0, 0.5, 0.5), Te at 4j (0.5, 0, 0.3055) and Se at 2d (0.5, 0, 0.5).", "The reference lies so high that it says little of how firmly the crystal is polar, and no depth is given for the polar well.", "The search found only far references, which take a large shear, or a shift of over 1.2 Å for some atom or 0.56 Å as a root mean square. A real crystal may well not switch by so long a route."]}, "run_times": {"this_property": ["The learned potential PET-OMat, screening of polarisation-switching paths (8 atoms, 6 paths): 31 s on 4 vCPUs (AMD EPYC).", "r²SCAN+rVV10 relaxation (8 atoms, 36 k-points, 17 steps): 41 s on 4 vCPUs (AMD EPYC).", "r²SCAN+rVV10 relaxation, 2 runs (8 atoms): 17 s (200 k-points, 9 steps) and 23 s (480 k-points, 7 steps) on 16 vCPUs (AMD EPYC).", "Together these used 15 vCPU-minutes."]}}